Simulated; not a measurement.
{"molecule": "Sn(OH)(Me-amd)", "what": "The cross section and rate for the ionisation of (N,N'-dimethylacetamidinato)(hydroxo)tin by electrons, with its polarisability, in the gas", "formula": "C4H10N2OSn", "ligands": {"OH": "hydroxo", "Me-amd": "N,N'-dimethylacetamidinato"}, "about": "Each species is calculated as one molecule in vacuum, in its lowest form found. Molecules are chosen to fill series, and some have never been made.", "series": ["The ions of M(OH)(Me-amd), in the gas", "The ions of Sn(OH)X, in the gas", "The ions of Sn(OH)₂₋ₙ(Me-amd)ₙ, in the gas"], "method": {"structure": "The lowest form found of the neutral, a singlet, from starts that the learned potential OrbMol-v2 proposed. It was relaxed in ωB97X-D3(BJ), in PySCF.", "cross_section": "The binary-encounter-Bethe (BEB) model of Kim and Rudd (Phys. Rev. A 50, 3954), a formula with no fitted constant, on the binding and kinetic energies of Hartree–Fock orbitals from PySCF 2.15.1. Those are in def2-TZVP. The level with the largest share (99%) of the orbital that ωB97X-D3(BJ)'s ion lacks is moved to ωB97M-V's vertical ionisation energy, as is any that lies above that, and the others keep Hartree–Fock's energies, which are often too deep. The rates depend strongly on those levels, so they're rougher than the peak. It's the total over all the ions that a collision gives, but leaves out excitation followed by autoionisation. Orbitals of like energies are listed together. Atoms beyond Ne have that basis uncontracted, and SBKJC core potentials, after Huo and Kim (Chem. Phys. Lett. 319, 576). Ionisation from those cores is left out.", "on_G₀W₀'s_levels": "The same sum, on ωB97X-D3(BJ)'s orbitals in that basis, with their binding energies from PySCF's G₀W₀ (density-fitted, by analytic continuation), and with no level moved. Each estimates a band of the photoelectron spectrum, without spin–orbit coupling, though beyond about 20 eV a real band often breaks up into satellites. Levels that DFT puts deeper than 40 eV only keep DFT's energies, and are marked so. A level's make-up is Löwdin's, in the free atoms' orbitals.", "dipole_and_polarisability": "ωB97M-V without its VV10 term, in PySCF, with all electrons in x2c-TZVPPall and diffuse functions. The polarisability is the electronic part alone, from the dipole in small static fields."}, "checks_against_measurements": ["On 13 measured peak cross sections of main-group molecules (etchants, CO2 and halides of Si, Ga, Ge and Sn), BEB on Hartree–Fock's levels is off by a mean of 1.54 Å² (20.6%), and it misses the limits that were set beforehand (20% in values, 50% in their differences, and 85% of those with the right sign). Its mean signed error is -9.8%, and its largest is 3.71 Å². Its differences between related molecules are 38% off, and 10 of the 11 that are clearly not zero have the right sign. On those 13, BEB on G₀W₀'s levels is off by 22.7%, and misses the limits too. On 7 more (alcohols, oxides of nitrogen and C2H2), which are too few to judge, the two are off by 12.5% and 20.6%, or 16.1% and 19.5% with a rough value for SiMe4.", "The rates, and the cross sections away from the peak, aren't checked.", "On 240 measured photoelectron bands up to 20 eV, of 50 small closed-shell molecules with no metal (matched in order), G₀W₀ is off by a mean of 0.24 eV (1.6%) and at most 1.0 eV, which passes the limit of 3% that was set beforehand. On 58 measured first bands of closed shells, many with heavy atoms, G₀W₀ is off by a mean of 0.15 eV (1.3%) and at most 0.5 eV, which passes the limit of 3% that was set beforehand. Radicals' aren't checked.", "On 16 measured polarisabilities (of hydrides, halides, three metallocenes and OsO4), ωB97M-V is off by a mean of 0.31 Å³ (3.6%), which passes the limit of 6% that was set beforehand, as do its trends. It had no case like this one, so this counts as unchecked."], "vertical_ionisation_energy_eV": {"ωB97M-V": 7.93, "PBE0-D3(BJ)": 7.79, "r²SCAN-D4": 7.71, "B2GP-PLYP-D3(BJ)": 8.0, "CCSD(T)": 8.0}, "Hartree–Fock_orbitals_[binding_eV,kinetic_eV,electrons]": [[8.6, 21.6, 2], [9.1, 44.3, 2, "moved to the ionisation energy"], [11.7, 52.8, 4], [12.7, 43.4, 2], [13.1, 33.7, 2], [14.2, 40.2, 2], [14.9, 36.9, 2], [15.4, 32.9, 2], [15.6, 27.5, 2], [15.8, 31.3, 2], [16.1, 26.7, 2], [16.8, 42.7, 2], [17.4, 26.4, 2], [18.2, 34.0, 4], [19.9, 38.9, 2], [24.2, 41.6, 2], [26.4, 37.4, 2], [27.6, 38.4, 2], [31.6, 50.1, 2], [33.8, 71.3, 2], [34.9, 48.8, 2], [306.8, 436.0, 8], [423.0, 601.8, 4], [557.7, 794.5, 2]], "BEB_cross_section_Å²": {"8 eV": 0.0129, "10 eV": 0.746, "12 eV": 1.61, "15 eV": 3.33, "20 eV": 7.19, "30 eV": 13.2, "50 eV": 18.3, "70 eV": 19.4, "100 eV": 19.0, "200 eV": 15.1, "500 eV": 8.91, "1000 eV": 5.41}, "its_peak": {"eV": 75, "Å²": 19.4}, "BEB_rate_coefficient_for_Maxwellian_electrons_m³_per_s": {"kT = 2 eV": {"value": 8.7e-16, "with_the_methods'_highest_and_lowest_ionisation_energies": [8.5e-16, 9.3e-16]}, "kT = 3 eV": {"value": 5.3e-15, "with_the_methods'_highest_and_lowest_ionisation_energies": [5.3e-15, 5.5e-15]}, "kT = 5 eV": {"value": 2.9e-14, "with_the_methods'_highest_and_lowest_ionisation_energies": [2.9e-14, 3e-14]}, "kT = 10 eV": {"value": 1.4e-13, "with_the_methods'_highest_and_lowest_ionisation_energies": [1.4e-13, 1.4e-13]}}, "on_G₀W₀'s_levels": {"G₀W₀_levels_[binding_eV,kinetic_eV,electrons,make-up]": [[8.3, 45.2, 2, "81% N 2p"], [8.5, 26.8, 2, "32% Sn 5p, 31% Sn 5s"], [10.2, 57.5, 2, "81% O 2p"], [10.4, 54.9, 2, "63% O 2p"], [11.4, 41.7, 2, "45% N 2p"], [12.1, 34.6, 2, "39% C 2p, 31% N 2p"], [13.0, 39.4, 2, "28% O 2p, 21% C 2p"], [13.9, 37.3, 2, "52% C 2p, 24% H 1s"], [14.3, 34.5, 2, "53% C 2p, 31% H 1s"], [14.6, 28.1, 2, "58% C 2p, 35% H 1s"], [14.7, 32.1, 2, "54% C 2p, 27% H 1s"], [15.0, 27.3, 2, "54% C 2p, 31% H 1s"], [15.5, 40.8, 2, "49% O 2p"], [15.9, 26.7, 2, "56% C 2p, 20% N 2p"], [16.5, 32.3, 2, "48% C 2p, 26% N 2p"], [16.7, 36.4, 2, "39% C 2p, 29% N 2p"], [17.7, 38.1, 2, "31% C 2p, 22% N 2p"], [21.4, 43.2, 2, "31% C 2s, 30% H 1s"], [23.2, 38.3, 2, "39% C 2s, 25% H 1s"], [24.0, 39.6, 2, "50% C 2s, 26% H 1s"], [26.7, 50.6, 2, "43% N 2s, 25% C 2p"], [28.8, 71.8, 2, "73% O 2s"], [29.4, 49.2, 2, "40% N 2s, 32% C 2s"], [280.7, 435.5, 8, "99% C 1s", "DFT's"], [391.8, 601.3, 4, "100% N 1s", "DFT's"], [521.3, 793.9, 2, "100% O 1s", "DFT's"]], "BEB_cross_section_Å²": {"10 eV": 0.629, "12 eV": 1.73, "15 eV": 3.92, "20 eV": 8.65, "30 eV": 15.3, "50 eV": 20.8, "70 eV": 21.9, "100 eV": 21.2, "200 eV": 16.8, "500 eV": 9.84, "1000 eV": 5.95}, "its_peak": {"eV": 72, "Å²": 21.9}, "BEB_rate_coefficient_for_Maxwellian_electrons_m³_per_s": {"kT = 2 eV": 9.1e-16, "kT = 3 eV": 5.9e-15, "kT = 5 eV": 3.3e-14, "kT = 10 eV": 1.6e-13}, "agreement": "Its first level, at 8.26 eV, is 4% above ωB97M-V's vertical ionisation energy. Its peak is 13% above that on Hartree–Fock's levels, and its rate at kT = 3 eV is 12% above theirs."}, "in_ωB97M-V": {"dipole_moment_D": 4.73, "mean_polarisability_Å³": 16.8}, "atoms_in_ωB97X-D3(BJ)_Å": "Sn 0.000 0.000 0.000; O -0.384 -1.896 0.476; H -0.980 -2.338 -0.139; C 0.596 -0.543 -3.387; N -0.206 -0.268 -2.217; C -1.453 0.176 -2.250; C -2.239 0.449 -3.504; N -1.950 0.376 -1.036; C -3.266 0.923 -0.801; H 0.759 0.349 -4.018; H 1.585 -0.898 -3.062; H 0.159 -1.336 -4.020; H -2.513 1.515 -3.547; H -1.677 0.192 -4.409; H -3.177 -0.128 -3.491; H -4.065 0.293 -1.234; H -3.445 0.976 0.283; H -3.386 1.945 -1.207", "run_times": ["ωB97X-D3(BJ) relaxations of a neutral species, with its vibrations, and its single points in four functionals and with spin–orbit coupling, and its ions at that structure, its Hartree–Fock orbitals and its dipole in small fields, in PySCF (18 atoms): 735 s on 8 vCPUs (Intel Xeon).", "ωB97X-D3(BJ) single points of a neutral and its cation, with the neutral's Hartree–Fock orbitals and G0W0 levels, in PySCF (18 atoms): 92 s on 8 vCPUs (AMD EPYC)."]}